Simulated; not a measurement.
{"formula": "Pd4AuBi", "space_group": "C2/m", "property": "optical response and colour of a metal", "method": {"name": "r²SCAN", "program": "dft", "known_error": "In our tests on 21 metals, its reflectance near 633 nm missed the measured one by 4 percentage points in the median, but by 19 to 28 in copper, TiN and AuAl₂, and in an earlier test by 38 in VN."}, "notes": ["The spectrum is that of independent particles, without local fields or spin–orbit coupling. The free electrons' damping isn't calculated, but taken as 0.1 eV. The transitions between bands are smeared by 0.1 eV, and their lifetimes, which would smooth peaks and dips, are left out.", "A reflectance is a flat surface's at normal incidence, and the colour is that of its mirror reflection in daylight. They and ε are means over polarisations. The film is free-standing and has that mean ε, and the sunlight is AM1.5G. The sphere is far smaller than the wavelength, and a value for a range is a mean over photon energy.", "The lowest plasmon is taken as the first energy at which ε₁ rises through zero with an ε₂ under 2, or under 5 if that zero is sharp."], "values": {"unscreened_plasma_energy_of_free_electrons_eV": 4.91, "least_unscreened_plasma_energy_over_polarisations_eV": 4.15, "polarisation_of_plasmon_and_onset": "in the direction in which the crystal conducts best", "lowest_plasmon_eV": null, "interband_onset_eV": null, "reflectance_percent": {"450 nm": 54, "550 nm": 61, "633 nm": 62, "650 nm": 62}, "permittivity_at_633_nm": {"ε1": -7.3, "ε2": 21}, "interband_ε2": {"0.5 eV": 59, "0.75 eV": 52, "1 eV": 42, "1.25 eV": 32, "1.5 eV": 28, "2 eV": 20, "3 eV": 11, "5 eV": 6.6}, "plasmonic_quality_−ε1/ε2_at_633_nm": 0.35, "colour_CIELAB": {"L*": 82, "a*": -1, "b*": 6, "C*": 6}, "sunlight_absorbed_by_an_opaque_piece_percent": 36, "daylight_through_a_10_nm_film_percent": 24, "width_of_hyperbolic_range_eV": 0.0, "absorption_of_a_small_sphere_in_water_um2_per_um3": {"400 to 700 nm": 18, "700 to 1350 nm": 4.5}, "mean_interband_ε2_from_800_to_2500_nm": 42}, "structure": {"cell": {"a": 4.943, "b": 8.676, "c": 4.912, "beta": 105.54}, "sites": [["Pd", "4g", 0, 0.3306, 0], ["Pd", "4h", 0, 0.1648, 0.5], ["Au", "2a", 0, 0, 0], ["Bi", "2d", 0, 0.5, 0.5]], "relaxed_in": "r²SCAN", "starting_structure": "a calculated one from the Alexandria database"}, "ground_state": {"method": "r²SCAN", "program": "dft", "energy_above_hull_meV_per_atom": 27, "magnetic_order": "none"}, "notes_on_the_results": {"notes": ["The free electrons' plasma energy is 4.91 eV (5.4 at 35° from c, 5.1 along b and 4.2 at 50° from a). The plasmon is given for light polarised in the direction in which the crystal conducts best. That polarisation's ε₁ first rises through zero at 8.40 eV, but with an ε₂ of 2.9 that is too damped to count as a plasmon. With such a loss a zero counts only if its width is under a fifth of its energy, and this one's width is 7.35 eV. That polarisation has no plasmon up to 24 eV.", "For light polarised in the direction in which the crystal conducts best, the ε₂ of the transitions between bands is already over 1 at 0.3 eV, the lowest energy that is looked at, so no onset is given.", "At 633 nm, depending on the polarisation, the reflectance runs from 57 to 65%, a contrast of 8 points.", "The absorption of a small sphere of it in water has no strong, clear peak between 0.5 and 5 eV, but rises to 71 μm² per μm³ by 5 eV. The sphere's plasmon needs ε₁ near −3.5 and a small ε₂.", "From 3.61 eV to 3.78 eV, ε₁ is negative for one polarisation and positive for another. But to count as hyperbolic it has to be larger in size than ε₂ in both, and no such range is 0.05 eV wide. Within that stretch it comes nearest at 3.72 eV, where ε is −2.9 + 8.2i at 35° from c and 0.44 + 11i at 51° from a."]}, "run_times": {"this_property": ["r²SCAN single point with independent-particle optics (6 atoms, 600 k-points, 51 empty bands, k·p interpolation between the k-points): 44 min on 4 vCPUs (AMD EPYC)."]}}